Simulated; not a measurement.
{"formula": "C8H20CdI4N2", "space_group": "P2/c", "property": "Bader charges", "method": {"name": "r²SCAN+rVV10, with Bader's analysis of the density", "program": "our DFT code", "known_error": "In our tests on over 100 crystals, our DFT code's and VASP's mean charges of an element differed by 0.01 e in the median, and by about 0.3 e at most, in perchlorates, where our DFT code's match a calculation with all the electrons."}, "notes": ["A Bader charge is not an oxidation state: in a salt it's usually smaller, and in an alloy it also counts how the atoms share the space.", "Our own script averages the atoms' charges, and gives any maximum of the density on a bond between two like atoms of a non-metal or metalloid to those atoms.", "The values leave out spin–orbit coupling.", "The remaining notes are on the crystal's structure and ground state.", "In a crystal of molecules, the gap in r²SCAN+rVV10 was typically 35 to 45% narrower than by G₀W₀ in our tests.", "With spin–orbit coupling a gap in r²SCAN+rVV10 is usually too narrow, so it needn't be nearer the real one than the gap without."], "caution": "The crystal's structure or ground state is in some doubt; see the notes after the results.", "structure": {"cell": {"a": 9.66, "b": 7.709, "c": 14.503, "beta": 124.65}, "sites": [["N", "4g", 0.3614, 0.2157, 0.1283], ["H", "4g", 0.131, 0.0983, 0.0764], ["H", "4g", 0.1286, 0.3299, 0.0738], ["H", "4g", 0.224, 0.2168, 0.2036], ["H", "4g", 0.2385, 0.1061, 0.9662], ["H", "4g", 0.2516, 0.3379, 0.9723], ["H", "4g", 0.386, 0.4879, 0.1489], ["H", "4g", 0.3877, 0.0566, 0.6485], ["H", "4g", 0.434, 0.2131, 0.0155], ["H", "4g", 0.4329, 0.0549, 0.3244], ["H", "4g", 0.4345, 0.3786, 0.3255], ["Cd", "2e", 0, 0.4985, 0.25], ["C", "4g", 0.2, 0.2154, 0.1206], ["C", "4g", 0.318, 0.2175, 0.0114], ["C", "4g", 0.466, 0.3742, 0.1886], ["C", "4g", 0.4664, 0.0578, 0.1886], ["I", "4g", 0.1894, 0.281, 0.7101], ["I", "4g", 0.224, 0.275, 0.4248]], "relaxed_in": "r²SCAN+rVV10", "starting_structure": "a measured one from the Crystallography Open Database"}, "values": {"mean_charges_e": {"N": -1.04, "H": 0.09, "Cd": 0.8, "C": 0.23, "I": -0.58}, "mean_basin_volumes_Å3": {"N": 7.3, "H": 6.1, "Cd": 20.7, "C": 8.4, "I": 54.0}}, "ground_state": {"method": "r²SCAN+rVV10", "program": "our DFT code", "energy_above_hull_meV_per_atom": 106, "magnetic_order": "none"}, "notes_on_the_results": {"notes": ["The remaining notes are on the crystal's structure and ground state.", "The ground state's band edges weren't searched for again with spin–orbit coupling, so its gap with that may be too wide."]}, "run_times": {"this_property": ["Our DFT code, r²SCAN+rVV10 single point with Bader charges (70 atoms, 48 k-points): 52 s on 16 vCPUs (Intel Xeon)."]}}